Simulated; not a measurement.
{"formula": "CaMn5I12", "space_group": "C2/m", "property": "magnetic ground state among collinear orders", "method": {"name": "r²SCAN+U+rVV10 (U = 1.7 eV on Mn)", "program": "dft", "known_error": "On oxides and halides with a U in our tests, it told rightly whether a magnet has a net moment or is an antiferromagnet in 158 of 184, missed measured ordered moments by 0.3 μB on average, and gave an order to 10 of 11 that really have none. Its competing phases and elements may have used any of our builds. Put on one zero, their energies agreed within 0.13 meV per atom in nine of ten, but about one magnetic run in fifty ended in another state."}, "notes": ["The moments are spins alone, and a site's is that within a sphere whose radius is about 0.4 of its atom's shortest bond.", "A label such as Mn1 counts that element's sites, in the structure's order.", "The values with spin–orbit coupling rest on a further run, with no atom moved and the spins started along c. All the others leave it out.", "In our tests on five chlorides and bromides, the gap in r²SCAN with a U was up to 1.5 eV too narrow.", "With spin–orbit coupling a gap in r²SCAN+U+rVV10 is usually too narrow, so it needn't be nearer the real one than the gap without."], "caution": "Some of these results are doubtful; see the notes after them.", "values": {"magnetic_order": "ferrimagnetic", "kind_of_order_is_decided_in_this_method": false, "net_moment_μB_per_formula_unit": 5.0, "magnetisation_T": 0.093, "site_moments_μB": {"Mn1": 4.64, "Mn2": -4.63, "Mn3": 4.64, "I1": 0.05, "I2": -0.04, "I3": 0.05, "I4": -0.04}, "with_spin_orbit": {"sizes_of_spin_moments_μB": {"Mn": 4.63}, "net_spin_moment_μB_per_formula_unit": 5.0}, "without_it_on_the_same_k_points": {"sizes_of_spin_moments_μB": {"Mn": 4.64}, "net_spin_moment_μB_per_formula_unit": 5.0}, "list_of_orders": [{"order": "the ground state's order (spins opposed in none of the Mn3–Mn3 pairs at 4.20 Å and all of the Mn1–Mn2 pairs at 7.30 Å)", "energy_meV_per_magnetic_atom": -0.8}, {"order": "spins opposed in none of the Mn3–Mn3 pairs at 4.20 Å and half of the Mn1–Mn2 pairs at 7.30 Å", "energy_meV_per_magnetic_atom": -0.4}, {"order": "parallel spins", "energy_meV_per_magnetic_atom": 0}, {"order": "spins opposed in all of the Mn3–Mn3 pairs at 4.20 Å and all of the Mn1–Mn2 pairs at 7.30 Å", "energy_meV_per_magnetic_atom": 1.1}]}, "structure": {"cell": {"a": 7.268, "b": 12.59, "c": 13.977, "beta": 99.97}, "sites": [["Ca", "2a", 0, 0, 0], ["Mn", "2d", 0, 0.5, 0.5], ["Mn", "4g", 0, 0.3333, 0], ["Mn", "4h", 0, 0.1664, 0.5], ["I", "4i", 0.1263, 0, 0.3795], ["I", "4i", 0.3101, 0, 0.8747], ["I", "8j", 0.127, 0.3334, 0.3806], ["I", "8j", 0.2176, 0.1759, 0.1253]], "relaxed_in": "r²SCAN+U+rVV10 (U = 1.7 eV on Mn)", "starting_structure": "a calculated one from the Alexandria database"}, "ground_state": {"method": "r²SCAN+U+rVV10", "program": "dft", "energy_above_hull_meV_per_atom": 7}, "notes_on_the_results": {"notes": ["By their coarse meshes of k-points, the list's energies can be several meV off.", "The magnetic order is undecided, since the lowest states are too close to rank with confidence. One of them has opposed spins and no net moment, and the values are for another. Spins are parallel out to 7.27 Å, and opposed in all of the Mn1–Mn2 pairs at 7.30 Å and in all of the Mn2–Mn3 pairs at 7.30 Å.", "This is the lowest state found from 34 collinear starts. The list's distances and energies, per Mn, are from rougher runs with fewer k-points, on the structure relaxed from parallel spins. With the full k-points, and relaxed only where that promised a gain, this state lies 0.8 meV per Mn below parallel spins. Relaxing this order promised next to no gain, so its structure is the one to which the parallel start relaxed. In the rougher runs, an opposed order at +0.5 meV per Mn has a gap in r²SCAN+U+rVV10 that is 0.28 eV wider than parallel spins'. The list leaves out further states, from +0.2 up.", "The ground state's band edges weren't searched for again with spin–orbit coupling, so its gap with that may be too wide."]}}